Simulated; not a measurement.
{"formula": "Y6Ru2Cu", "space_group": "Immm", "property": "relaxed structure and formation energy", "method": {"name": "r²SCAN", "program": "dft", "known_error": "On alloys and other crystals with few anions or none in our tests, it missed measured formation enthalpies by 0.05 eV per atom and volumes by 1.5% on average. Its competing phases and elements may have used any of our builds. Put on one zero, their energies agreed within 0.13 meV per atom in nine of ten, but about one magnetic run in fifty ended in another state."}, "notes": ["A learned potential took the relaxation's first steps, and DFT finished it. No distortion of lower symmetry was looked for, except any that an order of spins or orbitals brings, so the crystal may be unstable against one.", "The hull is built from a list of measured and predicted phases of these elements, in the same method. Most of those were relaxed by a learned potential and then loosely by DFT, which in a few left the potential's cell as it was.", "In our tests the cohesive energies of 22 transition metals missed by 0.4 eV per atom on average, and a compound carries its elements' errors in proportion.", "The states at the Fermi level are averaged over about 0.1 eV.", "A label such as Y1 counts that element's sites, in the structure's order.", "The formation energy is relative to hcp Y (ferromagnetic in r²SCAN, unlike the real metal; the moments lower that metal by about 40 meV per Y atom), hcp Ru and fcc Cu.", "Our list of phases has no other structure of this formula, so none was compared."], "values": {"formation_energy_eV_per_atom": -0.232, "energy_above_hull_meV_per_atom": 72, "cohesive_energy_eV_per_atom": 4.81, "band_gap_eV": 0.0, "states_at_fermi_level_per_eV_per_atom": 0.82, "unenhanced_sommerfeld_coefficient_mJ_per_K2_per_mol_of_atoms": 1.94, "density_g_per_cm3": 5.9, "volume_Å3_per_atom": 25.01, "magnetic_order": "none", "dimensions_of_bonding": 3, "is_polar": false, "nearest_neighbours_Å": {"Ru–Ru": 2.5, "Y–Ru": 2.7, "Ru–Cu": 2.99, "Y–Cu": 3.07}, "neighbours": {"Y1": "3 Ru (1 at 2.70 and 2 at 2.99 Å), 8 Y at 3.42 to 3.61 Å and 1 Cu at 3.45 Å", "Y2": "2 Ru at 2.77 and 3.21 Å, 2 Cu at 3.08 and 3.14 Å and 9 Y at 3.47 to 3.59 Å", "Y3": "3 Ru (1 at 2.89 and 2 at 2.98 Å), 2 Cu at 3.07 and 3.71 Å and 7 Y at 3.35 to 3.61 Å", "Ru1": "8 Y (2 at 2.77, 2 at 2.89 and 4 at 2.99 Å) and 1 Cu at 2.99 Å", "Ru2": "1 Ru at 2.50 Å and 8 Y (2 at 2.70, 4 at 2.98 and 2 at 3.21 Å)", "Cu1": "2 Ru at 2.99 Å and 8 Y (4 at 3.07 and 4 at 3.08 Å)", "Cu2": "12 Y (4 at 3.14, 4 at 3.45 and 4 at 3.71 Å) [icosahedron]"}, "lowest_mixture_of_other_formulas": [{"formula": "Y5Ru2", "space_group": "C2/c", "share_of_atoms": 0.778, "formation_energy_eV_per_atom": -0.323, "structure_is_from": "the Materials Project"}, {"formula": "YCu", "space_group": "Pnma", "share_of_atoms": 0.222, "formation_energy_eV_per_atom": -0.242, "structure_is_from": "the Materials Project"}], "energy_above_that_mixture_meV_per_atom": 72}, "structure": {"cell": {"a": 9.44, "b": 9.386, "c": 10.16}, "sites": [["Y", "8l", 0, 0.1824, 0.1711], ["Y", "8m", 0.3098, 0, 0.246], ["Y", "8n", 0.3224, 0.2737, 0], ["Ru", "4e", 0.1831, 0, 0], ["Ru", "4i", 0, 0, 0.3772], ["Cu", "2b", 0, 0.5, 0.5], ["Cu", "2d", 0.5, 0, 0.5]], "relaxed_in": "r²SCAN", "before_relaxation": {"source": "a calculated one from the Alexandria database", "space_group": "Immm", "cell": {"a": 9.42, "b": 9.426, "c": 10.252}, "sites": [["Y", "8l", 0, 0.1839, 0.1706], ["Y", "8m", 0.3087, 0, 0.2461], ["Y", "8n", 0.3218, 0.2745, 0], ["Ru", "4e", 0.1829, 0, 0], ["Ru", "4i", 0, 0, 0.3759], ["Cu", "2b", 0, 0.5, 0.5], ["Cu", "2d", 0.5, 0, 0.5]]}}, "notes_on_the_results": {"notes": ["No lower state came from starting with parallel spins."]}, "run_times": {"relaxation_and_ground_state": ["The learned potential PET-MAD, first guess at the structure, which DFT may not use (18 atoms): 12 s on 4 vCPUs (AMD EPYC).", "r²SCAN single point, 2 runs (18 atoms): 35 s (72 k-points, light settings) and 72 s (3×3×3 k-mesh, spin-polarised) on 4 vCPUs (Intel Xeon).", "r²SCAN single point, 3 runs (18 atoms): from 19 s (192 k-points) to 23 s (72 k-points, spin-polarised, light settings) on 16 vCPUs (Intel Xeon), summing to 62 s.", "r²SCAN relaxation (18 atoms, 96 k-points, 6 steps): 53 s on 16 vCPUs (Intel Xeon).", "r²SCAN single point with band energies (18 atoms, 108 k-points, bands at 107 k-points): 56 s on 16 vCPUs (Intel Xeon).", "Together these used 54 vCPU-minutes."]}}